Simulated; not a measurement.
{"formula": "NiF2", "space_group": "P4_2/mnm", "property": "shifts of the vibrations at Γ with pressure", "method": {"name": "harmonic modes at Γ, from force constants by displacements in r²SCAN+U, in cells with 2% less and more volume, with the shape and atoms relaxed, in the same magnetic order", "program": "The DFT code, with our own scripts for the modes and their slopes", "known_error": "We haven't tested a magnet's slopes against measurement, but in 14 insulators without moments, half of 62 measured slopes, all under 10 cm⁻¹ per GPa, were met within 0.4."}, "notes": ["A Grüneisen parameter is −d ln ν/d ln V, and a slope is that times the frequency over the bulk modulus, both at zero pressure and 0 K.", "In our tests, two codes' Grüneisen parameters differed by up to 0.15 for lines above 170 cm⁻¹, and mostly by up to 0.4 for those from 90 to 150, and none under 90 was compared. For a line near 90 cm⁻¹ that pressure softens fast, they were −5.9 and −4.4.", "Polar modes are taken at their transverse frequencies.", "The remaining notes are on the crystal's structure and ground state.", "In our tests on five chlorides and bromides, the gap in r²SCAN with a U was up to 1.5 eV too narrow. We have tested no fluoride, whose gap may be several eV too narrow.", "r²SCAN+U can choose the wrong magnetic order, or give one to a crystal that really has none."], "structure": {"cell": {"a": 4.663, "c": 3.073}, "sites": [["Ni", "2a", 0, 0, 0], ["F", "4f", 0.303, 0.303, 0]], "relaxed_in": "r²SCAN+U (U = 2.4 eV on Ni)", "starting_structure": "a measured one from the Crystallography Open Database"}, "values": {"highest_mode_slope_cm-1_per_GPa": 7.0, "highest_mode_gruneisen_parameter": 1.62, "least_gruneisen_parameter_of_modes_from_50_cm-1": -15.3, "modes": [{"frequency_cm-1": 61, "symmetry": "B1g", "allowed_in": "Raman", "gruneisen_parameter": -15.3, "slope_cm-1_per_GPa": -7.4, "kinetic_energy_and_motion": "F 100%"}, {"frequency_cm-1": 159, "symmetry": "B1u", "allowed_in": "neither Raman nor infrared", "gruneisen_parameter": 0.2, "slope_cm-1_per_GPa": 0.2, "kinetic_energy_and_motion": "Ni 78%, F 22%"}, {"frequency_cm-1": 224, "symmetry": "Eu", "allowed_in": "infrared", "gruneisen_parameter": -0.19, "slope_cm-1_per_GPa": -0.3, "kinetic_energy_and_motion": "F 75%, Ni 25%"}, {"frequency_cm-1": 259, "symmetry": "A2g", "allowed_in": "neither Raman nor infrared", "gruneisen_parameter": 0.2, "slope_cm-1_per_GPa": 0.4, "kinetic_energy_and_motion": "F 100%"}, {"frequency_cm-1": 291, "symmetry": "Eu", "allowed_in": "infrared", "gruneisen_parameter": 1.53, "slope_cm-1_per_GPa": 3.5, "kinetic_energy_and_motion": "Ni 95%"}, {"frequency_cm-1": 308, "symmetry": "Eg", "allowed_in": "Raman", "gruneisen_parameter": 1.75, "slope_cm-1_per_GPa": 4.3, "kinetic_energy_and_motion": "F 100%"}, {"frequency_cm-1": 373, "symmetry": "A2u", "allowed_in": "infrared", "gruneisen_parameter": 1.73, "slope_cm-1_per_GPa": 5.2, "kinetic_energy_and_motion": "F 61%, Ni 39%; stretches Ni–F"}, {"frequency_cm-1": 396, "symmetry": "B1u", "allowed_in": "neither Raman nor infrared", "gruneisen_parameter": 1.86, "slope_cm-1_per_GPa": 5.9, "kinetic_energy_and_motion": "F 78%, Ni 22%; stretches Ni–F"}, {"frequency_cm-1": 414, "symmetry": "A1g", "allowed_in": "Raman", "gruneisen_parameter": 2.3, "slope_cm-1_per_GPa": 7.6, "kinetic_energy_and_motion": "F 100%; stretches Ni–F"}, {"frequency_cm-1": 445, "symmetry": "Eu", "allowed_in": "infrared", "gruneisen_parameter": 2.43, "slope_cm-1_per_GPa": 8.7, "kinetic_energy_and_motion": "F 80%, Ni 20%; stretches Ni–F"}, {"frequency_cm-1": 537, "symmetry": "B2g", "allowed_in": "Raman", "gruneisen_parameter": 1.62, "slope_cm-1_per_GPa": 7.0, "kinetic_energy_and_motion": "F 100%; stretches Ni–F"}], "bulk_modulus_GPa": 125, "percent_change_of_axes_for_1_percent_of_volume": {"a": 0.39, "c": 0.22}}, "measured": ["Measured: bulk modulus 119 GPa.", "Measured: bulk modulus 120.7 GPa (adiabatic)."], "ground_state": {"method": "r²SCAN+U", "program": "dft", "energy_above_hull_meV_per_atom": 0, "magnetic_order": "antiferromagnetic"}, "notes_on_the_results": {"notes": ["A separate calculation of its harmonic spectrum, by frozen waves, found no imaginary mode at its own wavevectors."]}, "run_times": {"this_property": ["r²SCAN+U relaxation in a fixed cell, 5 runs (6 atoms, 512 k-points, spin-polarised): from 8 s (1 step) to 11 s (3 steps) on 16 vCPUs (AMD EPYC), summing to 46 s.", "r²SCAN+U finite-difference Γ-point phonons with their ground state, 3 runs (6 atoms, 128 k-points, spin-polarised): 25 to 27 s each on 16 vCPUs (AMD EPYC), summing to 78 s.", "Together these used 33 vCPU-minutes."]}}